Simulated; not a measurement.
{"formula": "K2TeS4", "space_group": "C2/m", "property": "spin–orbit splittings at the band edges", "method": {"name": "r²SCAN with spin–orbit coupling", "program": "dft", "known_error": "In our tests on 11 semiconductors with no atom heavier than tellurium, r²SCAN's split-off energies were typically 5% under the measured ones (in Carrier and Wei, arXiv:cond-mat/0403409), while its gaps are usually too narrow, and its spin splittings have had only one test against measurement (Sakano et al., arXiv:1205.3005)."}, "notes": ["The bands, and so the gap, were made self-consistent with spin–orbit coupling, with no atom moved.", "The crystal has an inversion, which with time reversal keeps every level twofold, so no band's spins are split.", "Coordinates of k are in the reciprocal axes of the conventional cell.", "The remaining notes are on the crystal's structure and ground state.", "The gap in r²SCAN+rVV10 is typically 20 to 30% too narrow, by our tests."], "structure": {"cell": {"a": 10.257, "b": 7.982, "c": 4.937, "beta": 113.99}, "sites": [["K", "4i", 0.3236, 0, 0.6867], ["Te", "2a", 0, 0, 0], ["S", "8j", 0.0788, 0.243, 0.7153]], "relaxed_in": "r²SCAN+rVV10", "starting_structure": "a calculated one, made by putting other elements into a structure from the Materials Project or the Crystallography Open Database and relaxing it with the learned potential PET-OMat"}, "values": {"r²SCAN_gap_without_the_coupling_eV": 1.83, "r²SCAN_gap_with_the_coupling_eV": 1.81, "valence_top_at": "near k = (0.77, 0.37, −0.32)", "conduction_bottom_at": "zone-boundary point k = (1, 0, −0.5)", "valence_spin_splitting_meV": 0, "valence_spin_splitting_coefficient_α_eV_Å": 0, "conduction_spin_splitting_meV": 0, "conduction_spin_splitting_coefficient_α_eV_Å": 0}, "ground_state": {"method": "r²SCAN+rVV10", "program": "dft", "energy_above_hull_meV_per_atom": 12, "magnetic_order": "none"}, "notes_on_the_results": {"notes": ["Without the coupling, neither edge is a threefold level that lies clear of the other bands, so no split-off energy is given."]}, "run_times": {"this_property": ["r²SCAN single point, 2 runs (7 atoms): 12 s (60 k-points) and 22 s (245 k-points) on 4 vCPUs (Intel Xeon).", "r²SCAN single point with band energies, 3 runs (7 atoms, 60 k-points): from 10 s (bands at 58 k-points) to 22 s (bands at 91 k-points) on 4 vCPUs (Intel Xeon), summing to 43 s.", "r²SCAN+SOC single point with band energies (7 atoms, 60 k-points, with a search for the band edges over many further k-points): 7 s on 16 vCPUs (Intel Xeon).", "Together these used 7.0 vCPU-minutes."]}}